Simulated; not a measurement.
{"fragment": "SiHF", "formula": "SiHF", "face": "Mo(321)", "about": "Part of a network of reactions for the thermal atomic layer deposition of Mo on itself. The slab was cut from the crystal at rev-vdW-DF2's lattice (a = 3.149 Å), and is 8.2 Å thick, with its lowest 45% of atoms held. It has narrow (110) terraces, between close-packed steps. In rev-vdW-DF2's tests of this slab with Cl, CO and an adatom, a finer k-mesh than the energies' moved an energy of adsorption by up to 0.02 eV (0.9%), a wider cell (where the site was the same) by 0.010 eV (0.5%), and more held layers by 0.007 eV (0.4%), where the percentages are of those energies' mean size.", "method": "Plane-wave PAW DFT. rev-vdW-DF2 made the structures and vibrations, from starts that learned potentials proposed, and r²SCAN+rVV10, optB88-vdW and RPBE are single points on those structures. optB88-vdW is close kin to rev-vdW-DF2, so their agreement shows little, and RPBE has no dispersion, so it binds large fragments too weakly. A star marks what is adsorbed. Each fragment is alone in its cell on a clean face, where a film that grows is crowded and rough. Energies are electronic, with no zero-point energy unless they say so. The slab is Mo66, with its lowest 30 atoms held, in a cell of 1.11 nm² by 25 Å, with a dipole correction. Its k-mesh is 2×2 shifted for structures and 3×3 for energies, which are extrapolated from a Gaussian smearing of 0.2 eV. Each energy had a search for lower electronic states. rev-vdW-DF2's also tested for a magnet, and the other methods have spin only where it found one. Free molecules and solids were relaxed in rev-vdW-DF2 too, in cells and meshes of their own, and each method has one cutoff for them and the slab. Atoms count as bonded within 1.22 times the sum of their covalent radii plus 0.1 Å, and hollows of different stacking aren't told apart. Wavenumbers are with the slab held still, so by the reduced mass the stretch of a bond to one of its atoms is too low, by up to about half where that atom is much the lighter.", "search": "The learned potential PET-MAD relaxed 40 starts, which were made by docking it at random sites. It then tried 16 changes to the lowest. Another learned potential relaxed 96 more starts. DFT relaxed 4 of the proposed structures.", "known_errors": ["Against 9 binding energies of H, O and small molecules on Ru, Rh and Ir, derived from measurements, the mean absolute error was 0.33 eV (29% of the mean size) in rev-vdW-DF2, 0.49 (43%) in r²SCAN+rVV10, 0.33 (29%) in optB88-vdW and 0.29 (25%) in RPBE. In rev-vdW-DF2, all of them were too strong. RPBE's error is mostly that of NH₃ and two alkanes, which it binds too weakly or not at all. In rev-vdW-DF2, 7 differences between them of over 0.2 eV (0.61 on average) were 25% off, and 100% had the right sign. So rev-vdW-DF2 missed our pass mark (0.2 eV and 25%, with differences under 50% off and 85% right in sign). Trends between faces are barely tested. No measured case had a halogen, a precursor or a large ligand, or was on Mo or a compound.", "A random 75 early fragments were searched again, about three times as hard and from another seed. In rev-vdW-DF2 that found a state over 0.1 eV lower (3% of a mean formation energy) in 6 of them, by at most 0.8 eV. The larger ones among them had had about 50 to 65 starts on PET-MAD, where later ones have 112."], "first_starts_that_became_something_else_on_PET-MAD": {"SiF* + H*": 16, "F* + H* + Si*": 5, "SiH* + F*": 2}, "formation_energy_eV": {"reaction": "HF(g) + SiH4(g) → SiHF* + 2 H2(g)", "rev-vdW-DF2": -3.29, "r²SCAN+rVV10": -3.57, "optB88-vdW": -3.17, "RPBE": -2.73, "range": "0.84 eV, 26% of their mean size (0.40 eV without RPBE)", "signs": "agree"}, "in_rev-vdW-DF2": {"bonded": "Si to 6 Mo; H to 1 Mo", "bonds_to_the_slab_Å": {"Si2–Mo(s)": [2.53, 2.59, 2.6, 2.86, 3.13, 3.15], "H3–Mo(s)": [1.84]}, "own_bonds_Å": {"F1–Si2": 1.64, "Si2–H3": 1.73}, "bader_charge_e": -0.56, "bader_charges_e": {"F1": -0.88, "Si2": 0.85, "H3": -0.53}, "work_function_eV": {"clean": 4.45, "with_it": 4.8}, "d_band_centre_of_the_bonded_atoms_when_clean_eV": -0.2, "largest_move_of_a_slab_atom_Å": 0.1, "wavenumbers_cm-1": "77 124 182 210 268 393 775 1000 1481", "poses_and_their_eV_above_it_on_the_structures_mesh": [["Si to 6 Mo; H to 1 Mo", 0.0], ["Si to 6 Mo; H to 1 Mo", 0.04], ["Si to 5 Mo; H to 1 Mo", 0.28], ["F to 1 Mo; Si to 6 Mo; H to 1 Mo", 0.63]], "structure_Å": "F1 0.00 0.00 2.24; Si2 0.18 -0.70 0.77; H3 0.02 -2.24 1.53; Mo(s) -0.86 -0.33 -1.51; Mo(s) 1.20 -2.22 -1.42; Mo(s) 0.12 2.07 -0.71; Mo(s) 2.12 0.19 -0.70; Mo(s) -2.85 -1.12 0.01; Mo(s) -0.79 -3.01 0.07"}, "run_times": ["a search for a fragment's poses with the learned potential PET-MAD (69 atoms): 144 s on 16 vCPUs (AMD EPYC).", "relaxations with a learned potential, and not DFT (69 atoms): 17 s on one shared H100.", "rev-vdW-DF2 relaxation of a slab, 5 runs (66 to 69 atoms): 29 to 287 s each on 16 vCPUs (AMD EPYC, Intel Xeon).", "rev-vdW-DF2 single point on a slab, with a search for lower electronic states, 3 runs (66 to 69 atoms): 16 to 469 s each on 16 vCPUs (AMD EPYC, Intel Xeon).", "r²SCAN+rVV10 single point on a slab, with a search for lower electronic states, 2 runs (66 to 69 atoms): 117 to 169 s each on 16 vCPUs (AMD EPYC).", "optB88-vdW single point on a slab, with a search for lower electronic states, 2 runs (66 to 69 atoms): 36 to 70 s each on 16 vCPUs (AMD EPYC).", "RPBE single point on a slab, with a search for lower electronic states, 2 runs (66 to 69 atoms): 34 to 57 s each on 16 vCPUs (AMD EPYC).", "rev-vdW-DF2 force constants of an adsorbate by finite differences in the DFT code (69 atoms): 842 s on 16 vCPUs (Intel Xeon)."]}